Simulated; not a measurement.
{"formula": "RbLi2CeI6", "space_group": "R3", "property": "electric field gradients and quadrupole couplings", "method": {"name": "r²SCAN+U (U = 1 eV on Ce)", "program": "dft", "known_error": "In our tests on 74 crystals, none a known magnet or with a U, 83 quadrupole couplings lay typically 10% from the measured ones, but small ones can be far off, and in four salts with nearly degenerate d orbitals Fe's Mössbauer splittings were mostly 1.6 to 3 times too large."}, "notes": ["The gradients are for atoms at rest. Vzz is the tensor's principal value of largest size. A coupling is the size of eQVzz/h, for the isotope's tabulated quadrupole moment Q (Stone, IAEA, INDC(NDS)-0833, 2021). A site's number counts its element's sites in the structure's order.", "Spin–orbit coupling is left out, which can move the gradients at and beside Ce and I. In our tests it moved some heavy elements' by next to nothing, and Bi's in Bi₂Se₃ by over half.", "The gradients are those of the magnetic state, whose order, uneven filling of the orbitals or slight distortion can give a site a gradient or an asymmetry that the structure's symmetry forbids. Where it makes a site's atoms differ, the largest is given. An NQR line leaves out the hyperfine field of that order, which would split it.", "The remaining notes are on the crystal's structure and ground state.", "In our tests on UO₂, CeO₂ and CeF₃, the gap in r²SCAN+U was about 1 to 3 eV too narrow (against the measured gaps in Chen and Kaltsoyannis, J. Phys. Chem. C 126, 11426, 2022; Lukens et al., Chemical Science, 2023; and Itoh et al., Journal of Luminescence, 2009).", "r²SCAN+U can choose the wrong magnetic order, or give one to a crystal that really has none."], "caution": "Some of these results are doubtful; see the notes after them.", "structure": {"cell": {"a": 8.026, "c": 21.666}, "sites": [["Rb", "3a", 0, 0, 0], ["Li", "3a", 0, 0, 0.2073], ["Li", "3a", 0, 0, 0.7159], ["Ce", "3a", 0, 0, 0.5229], ["I", "9b", 0.0043, 0.6489, 0.4562], ["I", "9b", 0.0889, 0.3368, 0.2853]], "relaxed_in": "r²SCAN+U (U = 1 eV on Ce)", "starting_structure": "a calculated one from the Alexandria database"}, "values": {"sites": {"Rb": {"Vzz_1e21_V_per_m2": 1.71, "asymmetry": 0.0, "isotope": "87Rb", "quadrupole_coupling_size_MHz": 5.51, "highest_NQR_line_MHz": 2.75}, "Li1": {"Vzz_1e21_V_per_m2": 0.0}, "Li2": {"Vzz_1e21_V_per_m2": 0.0}, "Ce": {"Vzz_1e21_V_per_m2": null}, "I1": {"Vzz_1e21_V_per_m2": -11.9, "asymmetry": 0.94, "Vzz_axis": "at 90° to its shortest bond (to Li)", "isotope": "127I", "quadrupole_coupling_size_MHz": 198, "highest_NQR_line_MHz": 52.8}, "I2": {"Vzz_1e21_V_per_m2": -11.2, "asymmetry": 0.41, "Vzz_axis": "at 74° to its shortest bond (to Li)", "isotope": "127I", "quadrupole_coupling_size_MHz": 186, "highest_NQR_line_MHz": 54.0}}}, "ground_state": {"method": "r²SCAN+U", "program": "dft", "energy_above_hull_meV_per_atom": 50, "magnetic_order": "ferromagnetic", "kind_of_order_is_decided_in_this_method": false}, "notes_on_the_results": {"notes": ["In 10²¹ V/m², Vzz comes out as +1.15 (asymmetry 0.00) at Ce. That isn't given as a value, since the f shell may be partly filled, and this calculation can't be relied on for which of its orbitals are filled.", "By Löwdin's projections, I1's p orbital along the axis of Vzz holds 1.90 electrons, and the two across it 1.82 each on average; I2's p orbital along the axis of Vzz holds 1.90 electrons, and the two across it 1.81 each on average. These counts move charge from anions to cations, so they compare only between sites with like neighbours, and to about 0.03 electron. In our tests an imbalance of under 0.2 electron followed the gradient poorly.", "At Li1 and Li2, Vzz is under 0.005 in size, and is counted as zero.", "Where the asymmetry is near 1, Vzz's sign and axis say little.", "The remaining notes are on the crystal's structure and ground state.", "The competing phase LiI in space group P6_3mc has its ions in tetrahedra, and isn't the usual form, which is rock salt.", "The magnetic order is undecided, since the lowest states are too close to rank with confidence. The spins lie 8.0 Å or more apart and hardly couple, so they would be paramagnetic at all but the lowest temperatures.", "The electrons with a U may settle in several states, and this is the lowest that a search found in this cell."]}, "run_times": {"this_property": ["r²SCAN+U single point with electric field gradients (10 atoms, 128 k-points, spin-polarised): 61 s on 16 vCPUs (Intel Xeon).", "r²SCAN+U single point (10 atoms, 128 k-points, spin-polarised): 58 s on 16 vCPUs (Intel Xeon).", "Together these used 32 vCPU-minutes."]}}